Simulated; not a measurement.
{"film": "amorphous In–Ga oxide (In:Ga = 1:5)", "defect": "one added H", "method": "Plane-wave PAW DFT in VASP 6.6.1, with the potentials In_d, Ga_d_GW, Zn, O and H, at 450 eV, in a periodic amorphous cell of about 72 metal atoms, made self-consistent at the one k-point (¼, ¼, ¼). Each run begins with a rough one in PBEsol, which in a charged cell gives a BRMIX warning, as it starts from neutral atoms. Every run is a single point at a structure that r²SCAN relaxed in our DFT code, in a cell that a learned potential had quenched. A defect's structure is a minimum from a search about one site. It needn't be the lowest there, nor its charge the stable one. The cell has one defect for about 100 O, and a uniform background cancels any charge. Its O are matched to the perfect film's by the least movement, which also names any vacant site, and a distance from the defect is from the nearest of that site and its H. r²SCAN and LAK are meta-GGAs, and HSE06 is a screened hybrid. A quadrupole coupling, as NMR sees it, is C_Q = eQV_zz/h, where V_zz is the largest principal value in size of the electric field gradient at the nucleus, with the atoms at rest and no spin. η is that tensor's asymmetry, from 0 to 1, and near 1 the sign of C_Q means little. Q is 2.85783 for ²H, −25.58 for ¹⁷O, 772 for ¹¹⁵In, 107 for ⁷¹Ga and 122 for ⁶⁷Zn, in mb (Pyykkö, Mol. Phys. 116, 1328, 2018), the last good to 8%. The cores are frozen, so their polarisation is left out. The atoms described are any H, any hydroxyl's O, the nearest metal to any H on metal and, where electrons are trapped, the nearby metal or pair of metals whose spheres gain most s electrons in r²SCAN. Beside an H, those must also match the metals that hold the electrons in our DFT code. If that leaves no O or no metal, the most changed one is added, which is that within 4 Å whose 1s level the defect moves most, up or down. In, Ga and Zn count as bonded to O within 2.65, 2.35 and 2.5 Å, and to H within 2.45, 2.2 and 2.25, and H to O within 1.3.", "film's_making": "The film is modelled by 8 cubic, periodic and stoichiometric cells of 180 atoms, with no surface and no hydrogen of their own. A learned potential cooled each from a melt, at 10 K/ps from 1,900 to 700 K, at no pressure. r²SCAN relaxed the cells to zero pressure, though a cube keeps a shear stress of about 1 GPa, and aged them: it put a vacancy (neutral, and +2) or a proton at each O, or a hydride beside each metal atom, relaxed, undid that and relaxed again, and kept any form that was over 0.04 eV lower with no O–O or metal–metal bond. A wider search can still find lower ones. A sputtered or ALD film isn't made so, and its structure may differ.", "known_errors": "Against PySCF's r²SCAN with all electrons in 11 small molecules, the gradients at In, Ga and Zn were on average 10 to 12% too small with the usual potentials, and 2 to 4% with semicore ones, which free the next s and p shells. With either they were about 4% too small at O, and 3% too large at H. In four cells of amorphous InGaZnO₄, semicore potentials raised In's by 10%, Ga's by 9% and Zn's by 4%. No value here is corrected for that. In five defects' cells with the usual potentials, a cutoff of 600 eV or four k-points moved an element's in r²SCAN by under 1% on average. No larger cell was tried, and no second code has repeated a film.", "lab_check": "Against seven measured couplings of Zn, Ga and O in crystalline oxides and hydroxides, r²SCAN's median miss was 20%, which misses our bar of 15%, LAK's 20% and HSE06's 18%. r²SCAN's were 20 to 26% too small at three Ga, 43% at the one Zn, and up to 17% too large at three O. With semicore potentials, which we tried afterwards, its median miss was 18%. We found none at In or H, or in a film.", "series": "Quadrupole couplings: added H atoms in amorphous In–Ga oxide (In:Ga = 1:5)", "cell": {"name": "cell 5, site 128", "atoms_with_no_defect": "In12 Ga60 O108", "side_Å": 12.96, "film's_density_g/cm³": 5.5}, "charge": "−1", "hydrogen_is": "a hydroxyl", "atoms_within_4_Å_of_the_defect_or_described_below,_by_their_numbers_in_this_cell,_xyz_in_Å": "H 180: 0.00 0.00 0.00; O 141: -0.46 0.83 0.26; O 143: -0.06 -1.57 -0.40; Ga 15: -1.56 0.10 1.58; Ga 20: -0.66 -0.99 -2.10; In 2: 0.83 2.45 0.69; O 87: -0.23 -0.48 2.76; O 148: 0.85 0.02 -2.72; O 162: -1.62 0.60 -2.44; In 0: 1.91 -2.32 -0.16; O 167: -2.63 -1.31 0.91; O 151: 2.95 -0.56 -0.75; Ga 31: -1.60 -2.72 0.06; O 122: 2.04 1.53 2.11; O 140: -2.09 -2.09 -1.66; O 110: 1.87 -2.21 1.97; O 128: 2.36 2.48 -0.80; O 120: 0.00 3.53 -0.95; O 100: -2.77 1.45 1.92; Ga 44: 2.64 -0.32 -2.54; Ga 64: 0.18 -2.32 2.90; Ga 22: -0.24 1.53 -3.42; O 91: -0.57 3.04 2.15; Ga 71: 1.06 0.99 3.62; O 135: -0.77 -3.46 1.70; Ga 39: 1.25 -4.46 -1.33", "about_this_form": ["A wider search in r²SCAN has since found a lower form at this site and charge.", "Its H is bonded as at charge +1, and metals nearby trap the two further electrons. Except in Ga-rich films with no In, such forms nearly always lie over their site's form at +1 in HSE06, even with the Fermi level at the conduction edge.", "The film doesn't go back once this defect is undone, so its changes include a lasting rearrangement."], "nuclei": [{"nucleus": "²H of atom 180", "is": "a hydroxyl's H", "neighbours_(and_how_many_O_each_metal_has)": "nearest O at 0.986 and 1.62 Å; its O has Ga at 1.86 Å (4 O), In at 2.11 Å (6 O)", "C_Q_MHz": {"r²SCAN": 0.223, "LAK": 0.221, "HSE06": 0.224}, "η": {"r²SCAN": 0.05, "LAK": 0.05, "HSE06": 0.05}}, {"nucleus": "¹⁷O of atom 141", "is": "a hydroxyl's O", "neighbours_(and_how_many_O_each_metal_has)": "Ga at 1.86 Å (4 O), In at 2.11 Å (6 O); H at 0.986 Å", "from_the_defect_Å": 0.99, "in_the_perfect_film": "Ga at 1.91 Å (4 O), Ga at 2.00 Å (5 O), In at 2.18 Å (5 O), In at 2.33 Å (6 O)", "moved_from_there_Å": 0.66, "in_the_perfect_film_in_r²SCAN": {"C_Q_MHz": 2.74, "η": 0.49}, "C_Q_MHz": {"r²SCAN": 5.8, "LAK": 5.7, "HSE06": 5.92}, "η": {"r²SCAN": 0.53, "LAK": 0.63, "HSE06": 0.49}}, {"nucleus": "¹¹⁵In of atom 0", "is": "a metal with a share of the trapped electrons", "neighbours": "O at 2.12, 2.13, 2.13 and 2.51 Å; nearest metal Ga at 2.53 Å", "from_the_defect_Å": 3.01, "in_the_perfect_film": "O at 2.05, 2.13, 2.18, 2.18 and 2.19 Å; nearest metal Ga at 3.06 Å", "moved_from_there_Å": 1.73, "s_electrons_gained_in_r²SCAN": 0.15, "in_the_perfect_film_in_r²SCAN": {"C_Q_MHz": 137, "η": 0.7}, "C_Q_MHz": {"r²SCAN": -285, "LAK": -301, "HSE06": -307}, "η": {"r²SCAN": 0.26, "LAK": 0.24, "HSE06": 0.23}}, {"nucleus": "⁷¹Ga of atom 39", "is": "a metal with a share of the trapped electrons", "neighbours": "O at 1.85, 1.89 and 1.95 Å; nearest metal In at 2.53 Å", "from_the_defect_Å": 4.82, "in_the_perfect_film": "O at 1.82, 1.84, 1.87 and 1.96 Å; nearest metal Ga at 3.19 Å", "moved_from_there_Å": 0.59, "s_electrons_gained_in_r²SCAN": 0.12, "in_the_perfect_film_in_r²SCAN": {"C_Q_MHz": 20.2, "η": 0.58}, "C_Q_MHz": {"r²SCAN": 18.9, "LAK": 19.8, "HSE06": 19.5}, "η": {"r²SCAN": 0.89, "LAK": 0.96, "HSE06": 0.89}}], "other_atoms_within_4_Å": {"columns": "the atom (and its neighbours), its distance from the defect in Å, C_Q in MHz in the perfect film in r²SCAN, the same here in r²SCAN, LAK and HSE06, and η here in r²SCAN", "rows": ["O 143 (InGa2) 1.62 -5.66 3.57 3.47 3.72 0.58", "Ga 15 (4 O) 2.22 -16.3 -12.5 -12.5 -13.0 0.78", "Ga 20 (5 O) 2.42 24.4 19.9 20.1 20.7 0.91", "In 2 (6 O) 2.67 395 173 172 182 0.77", "O 87 (Ga3) 2.81 4.97 7.16 6.82 7.32 0.32", "O 148 (Ga3) 2.85 4.83 4.75 4.45 4.93 0.64", "O 162 (Ga3) 2.98 -4.57 -5.04 -4.75 -5.18 0.96", "O 167 (Ga3) 3.08 6.17 6.20 5.90 6.34 0.27", "O 151 (InGa2) 3.10 6.45 5.90 5.52 6.12 0.14", "Ga 31 (5 O, was 4 O) 3.16 37.4 16.9 17.0 17.4 0.68", "O 122 (In2Ga) 3.31 3.72 3.80 3.58 3.94 0.77", "O 140 (Ga3) 3.39 6.54 5.37 5.05 5.52 0.22", "O 110 (InGa2) 3.50 5.45 4.10 3.83 4.30 0.69", "O 128 (InGa2) 3.51 3.25 3.44 3.19 3.60 0.54", "O 120 (InGa2) 3.66 4.93 4.81 4.47 5.02 0.60", "O 100 (Ga4) 3.66 -4.65 -4.14 -4.01 -4.25 0.54", "Ga 44 (4 O) 3.68 9.0 15.9 16.0 16.6 0.81", "Ga 64 (5 O) 3.72 -13.0 9.8 9.8 10.2 0.89", "Ga 22 (5 O) 3.75 16.8 17.6 17.6 18.3 0.24", "O 91 (InGa2) 3.77 4.79 4.41 4.13 4.61 0.91", "Ga 71 (5 O) 3.90 -29.3 -28.7 -29.1 -29.9 0.58", "O 135 (Ga4) 3.93 3.49 2.68 2.55 2.77 0.76"]}, "run_times": ["r²SCAN ground state, with core levels and field gradients, in VASP, 2 runs (180 to 181 atoms): 736 to 939 s each on 16 vCPUs (AMD EPYC).", "LAK ground state, with core levels and field gradients, in VASP (181 atoms): 732 s on 16 vCPUs (Intel Xeon).", "HSE06 ground state, with core levels and field gradients, in VASP (181 atoms): 3,103 s on 16 vCPUs (Intel Xeon)."]}